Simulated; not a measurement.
{"step": "Ru(acac)3* → Ru(acac)2* + acac*", "covered_by": "Si*, 10 in the cell, or 5.9 a nm²", "abbreviations": {"acac": "acetylacetonate, C5H7O2"}, "face": "Ru(10-15)", "about": "Part of a network of reactions for the thermal atomic layer deposition of Ru on itself. The slab was cut from the crystal at rev-vdW-DF2's lattice (a = 2.711, c = 4.276 Å), and is 7.2 Å thick, with its lowest 50% of atoms held. It has narrow (0001) terraces, between steps of both close-packed sorts. In rev-vdW-DF2's tests of this slab with Cl, CO and an adatom, a finer k-mesh than the energies' moved an energy of adsorption by up to 0.01 eV (0.6%), a wider cell (where the site was the same) by 0.01 eV (0.6%), and more held layers by 0.13 eV (7.0%), where the percentages are of those energies' mean size.", "method": "Plane-wave PAW DFT in our DFT code. rev-vdW-DF2 made the structures and vibrations, from starts that learned potentials proposed, and r²SCAN+rVV10, optB88-vdW and RPBE are single points on those structures. optB88-vdW is close kin to rev-vdW-DF2, so their agreement shows little. RPBE has no dispersion, so it binds large fragments too weakly, to the slab and to each other. A star marks what is adsorbed. Energies are electronic, with no zero-point energy unless they say so. PET-MAD ran with D3 dispersion. The slab is Ru100, with its lowest 50 atoms held, in a cell of 1.69 nm² by 27.5 Å, with a dipole correction. Its k-mesh is 2×2 shifted for structures and 2×2 shifted for energies, which are extrapolated from a Gaussian smearing of 0.2 eV. Each energy had a search for lower electronic states. rev-vdW-DF2's also tested for a magnet, and the other methods have spin only where it found one. In a bond or a structure the slab's atoms are marked (s) and the layer's (l), and z is from the slab's highest atom under the layer alone. Atoms count as bonded within 1.22 times the sum of their covalent radii plus 0.1 Å, and hollows of different stacking aren't told apart. Wavenumbers are with the slab held still, so by the reduced mass the stretch of a bond to one of its atoms is too low, by up to about half where that atom is much the lighter. The layer is held still too, so the stretch of a heavy atom's bond to one of its light atoms can be several times too low. The layer serves as the surface. Its atoms stay near their places in the lowest arrangement found in which all touch the slab, and none of the slab's moves by over about 1.8 Å. Each energy is taken against that layer alone. Whatever the equation names is added to the whole layer. Whether such a layer would form, or last at a process's temperature, isn't tested here. Each reactant and product is at its lowest found, in a cell of its own with the whole layer. But Ru(acac)3* was sought by landing the free molecule, so a lower form may lie behind a barrier. A path may pass through such a form, and the values still count from the given one.", "the_layer_alone_in_rev-vdW-DF2": {"copies_by_their_bonds": {"Si to 5 Ru": 10}, "contacts_of_bonding_length_between_copies": {"Si–Si": 10}}, "search": "The learned potential PET-MAD began 64 scans, and refined the lowest. DFT tried 3 of its lowest paths, and a lower one may exist. Moves between sites are taken to be faster than the step.", "known_errors": ["Against 15 barriers of small molecules on Ru, Rh, Ir and NiAl, derived from measurements (three are those of functionals that match molecular beams, one of them RPBE), the mean absolute error was 0.41 eV (46% of the mean size) in rev-vdW-DF2, 0.50 (55%) in r²SCAN+rVV10, 0.35 (39%) in optB88-vdW and 0.16 (18%) in RPBE. On average rev-vdW-DF2 put the 7 from the gas 0.56 eV (77%) too low, the 5 splittings on the surface 0.29 eV (31%) too low and the 3 recombinations 0.28 eV (22%) too high. In rev-vdW-DF2, 29 differences between them of over 0.2 eV (0.87 on average) were 58% off, and 86% had the right sign. So rev-vdW-DF2 missed our pass mark (0.2 eV and 25%, with differences under 50% off and 85% right in sign). RPBE met it. Trends between faces are barely tested. No measured case had a halogen, a precursor or a large ligand, or was on Mo or a silicide.", "In all 26 whole reactions that were checked against tabulated enthalpies (of metal halides, carbonyls and RuO₄), all four methods put the way from the gaseous precursor to the film too far uphill, by a mean 1.6 to 1.9 eV a molecule (47% to 57% of the mean size). Their spread doesn't show this error, and how it's shared among the steps is unknown.", "That check is of clean faces. Among spectators only two values were checked, water's binding among O on Ru and CO's barrier to burning among O on Rh (with 0.44 of a layer, against the measured 0.5), and the mean absolute error was 0.18 eV (20% of the mean size) in rev-vdW-DF2, 0.33 (37%) in r²SCAN+rVV10, 0.18 (21%) in optB88-vdW and 0.27 (30%) in RPBE. These are too few for a pass.", "A lower arrangement may exist. A fragment that is no step's reactant has seldom had such a start.", "Of 161 random states and tops on covered faces, a search twice as long from another seed found one lower by over 0.1 eV for 29 (18%), by 1.12 eV at most, and only a higher one for 25. It found one for 1 of the 2 that had none.", "In 14 random cases with no spin in the narrower cells, VASP's r²SCAN+rVV10 gave the saddles' heights over their two ends within 0.008 eV of this program's on average (1.0% of their mean size), and 0.04 eV at worst."], "outcome": "On the lowest proposed path DFT couldn't converge this step's saddle, so the barrier is only an estimate, which may be too high or too low. The top is no stationary point: DFT relaxed it with its reacting coordinates held where PET-MAD's path was highest, and with springs on any other bond within the adsorbate that was about to part. Its distances from the slab were held too, as a first relaxation slid away from that point or was otherwise unsound. ", "top_above_the_reactants_eV": {"clean": {"rev-vdW-DF2": 0.64, "r²SCAN+rVV10": 0.67, "optB88-vdW": 0.75, "RPBE": 0.97}}, "top_above_the_free_molecule_eV": {"clean": {"rev-vdW-DF2": -4.96, "r²SCAN+rVV10": -5.76, "optB88-vdW": -4.88, "RPBE": -0.48}}, "in_rev-vdW-DF2": {"apart": {"Ru(acac)3*": "O to 1 Si (×2); C to 1 Ru (×2); O to 1 Ru"}, "at_the_top": {"bonds_to_the_slab_Å": {"Ru1–Ru(s)": [2.64], "O7–Si(l)": [1.76], "O29–Si(l)": [1.76], "C34–Ru(s)": [2.2], "O35–Ru(s)": [2.02], "C36–Ru(s)": [2.19]}, "own_bonds_Å": {"C2–C6": 1.48, "C6–O7": 1.33, "C6–C8": 1.38, "C8–C10": 1.43, "C10–C11": 1.5, "Ru1–O15": 2.03, "C10–O15": 1.27, "C16–C20": 1.51, "Ru1–O21": 2.06, "C20–O21": 1.27, "C20–C22": 1.42, "C22–C24": 1.38, "C24–C25": 1.49, "C24–O29": 1.32, "C30–C34": 1.52, "Ru1–O35": 1.97, "C34–O35": 1.42, "C34–C36": 1.5, "C36–C38": 1.43, "C38–C39": 1.5, "Ru1–O43": 2.04, "C38–O43": 1.27}, "bader_charge_e": -1.53, "bader_charges_e": {"Ru1": 1.17, "C2": 0.01, "C6": 0.61, "O7": -1.35, "C8": -0.04, "C10": 0.78, "C11": 0.0, "O15": -1.1, "C16": 0.01, "C20": 0.8, "O21": -1.1, "C22": -0.03, "C24": 0.65, "C25": -0.0, "O29": -1.34, "C30": 0.01, "C34": 0.34, "O35": -0.94, "C36": -0.15, "C38": 0.75, "C39": 0.01, "O43": -1.09}, "work_function_eV": {"the_layer_alone": 4.97, "with_it": 3.66}, "moment_of_the_cell_μB": 0.95}}, "notes": ["Ru(acac)3* is bound differently on the clean face (Ru to 2 Ru; O to 1 Ru (×4); C to 1 Ru (×3); C to 2 Ru), so the two faces' values are of unlike states.", "Ru(acac)3* is taken as it lands from the gas, with no full bond from its Ru to the slab. A form with one may be much lower, and may be the one in which it lands on another face.", "The two faces' tops are bound in unlike ways, so their difference includes a change of path.", "In RPBE the reactant lies above the free molecule at this structure, so barriers and rates from that state mean little there."], "doubts": ["Some of these results are doubtful; see the notes after them."], "notes_on_the_results": {"doubts": ["The top had the program's warning on its electronic state: unconfirmed state."]}, "run_times": ["a search for a fragment's layers with the learned potential PET-MAD (140 atoms): 3,524 s on 16 vCPUs (Intel Xeon).", "anneals by molecular dynamics, and relaxations with a learned potential, and not DFT (110 atoms): 104 s on one shared H100.", "relaxations with a learned potential, and not DFT (110 atoms): 2 s on one shared H100.", "rev-vdW-DF2 relaxation of a slab in our DFT code, 2 runs (110 atoms): 176 to 460 s each on 16 vCPUs (Intel Xeon).", "rev-vdW-DF2 single point on a slab in our DFT code, with a search for lower electronic states, 4 runs (110 to 153 atoms): 123 to 1,407 s each on 16 vCPUs (Intel Xeon).", "a search for a fragment's poses with the learned potential PET-MAD (153 atoms): 5,395 s on 16 vCPUs (Intel Xeon).", "a search for a step's saddles with the learned potential PET-MAD (153 atoms): 9,470 s on 16 vCPUs (Intel Xeon).", "rev-vdW-DF2 search for a saddle and its ends in our DFT code, with the learned potential PET-MAD choosing the steps (153 atoms): 33,561 s on 16 vCPUs (AMD EPYC).", "r²SCAN+rVV10 single point on a slab in our DFT code, with a search for lower electronic states (110 atoms): 352 s on 16 vCPUs (AMD EPYC).", "optB88-vdW single point on a slab in our DFT code, with a search for lower electronic states, 2 runs (110 to 153 atoms): 72 to 968 s each on 16 vCPUs (AMD EPYC).", "RPBE single point on a slab in our DFT code, with a search for lower electronic states, 2 runs (110 to 153 atoms): 66 to 728 s each on 16 vCPUs (AMD EPYC).", "rev-vdW-DF2 relaxation of a held top in our DFT code, with the learned potential PET-MAD choosing the steps (153 atoms): 489 s on 16 vCPUs (AMD EPYC).", "a single point in our DFT code, with no result as it passed its time limit: 10,804 s on 16 vCPUs (AMD EPYC).", "r²SCAN+rVV10 single point on a slab in our DFT code, with a search for lower electronic states (153 atoms): 6,137 s on 32 vCPUs (AMD EPYC).", "rev-vdW-DF2 force constants of an adsorbate by finite differences in our DFT code, 8 runs (153 atoms): 2,358 to 5,834 s each on 16 vCPUs (AMD EPYC, Intel Xeon)."]}